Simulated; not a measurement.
{"formula": "Zr5Ir6Zn", "space_group": "Immm", "property": "Bader charges", "method": {"name": "r²SCAN, with Bader's analysis of the density", "program": "our DFT code", "known_error": "In our tests on over 100 crystals, our DFT code's and VASP's mean charges of an element differed by 0.01 e in the median, and by about 0.3 e at most, in perchlorates, where our DFT code's match a calculation with all the electrons."}, "notes": ["Sites are numbered by element in the order of the structure's list, and are given only where an element's atoms differ by 0.05 e or more.", "A Bader charge is not an oxidation state: in a salt it's usually smaller, and in an alloy it also counts how the atoms share the space.", "Our own script averages the atoms' charges, and gives any maximum of the density on a bond between two like atoms of a non-metal or metalloid to those atoms.", "Electrons between the atoms, as in an electride, count as an atom's unless the density has a maximum there.", "The values leave out spin–orbit coupling."], "values": {"mean_charges_e": {"Zr": 1.73, "Ir": -1.5, "Zn": 0.38}, "charges_of_unlike_sites_e": {"Zr1": 1.65, "Zr2": 1.77, "Zr3": 1.72, "Ir1": -1.46, "Ir2": -1.52}, "mean_basin_volumes_Å3": {"Zr": 12.3, "Ir": 21.9, "Zn": 11.8}}, "structure": {"cell": {"a": 4.337, "b": 7.201, "c": 13.092}, "sites": [["Zr", "2a", 0, 0, 0], ["Zr", "4i", 0, 0, 0.34], ["Zr", "4j", 0.5, 0, 0.1638], ["Ir", "4h", 0, 0.2434, 0.5], ["Ir", "8l", 0, 0.257, 0.1669], ["Zn", "2d", 0.5, 0, 0.5]], "relaxed_in": "r²SCAN", "starting_structure": "a calculated one from the Alexandria database"}, "ground_state": {"method": "r²SCAN", "program": "our DFT code", "energy_above_hull_meV_per_atom": 79, "magnetic_order": "none"}, "run_times": {"this_property": ["Our DFT code, r²SCAN single point with Bader charges (12 atoms, 480 k-points): 17 s on 16 vCPUs (Intel Xeon)."]}}